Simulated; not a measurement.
{"formula": "Mg2Pt2In", "space_group": "P4/mbm", "property": "electric field gradients and quadrupole couplings", "method": {"name": "r²SCAN", "program": "dft", "known_error": "These runs use's own PAW data, which differ from the ground state's."}, "notes": ["The gradients are for atoms at rest. Vzz is the tensor's principal value of largest size. A coupling is the size of eQVzz/h, for the isotope's tabulated quadrupole moment Q (Stone, IAEA, INDC(NDS)-0833, 2021).", "Spin–orbit coupling is left out, which can move the gradients at and beside Pt and In. In our tests it moved some heavy elements' by next to nothing, and Bi's in Bi₂Se₃ by over half.", "We haven't compared a gradient at Pt with measurement, so the known error doesn't cover it."], "caution": "Some of these results are doubtful; see the notes after them.", "values": {"sites": {"Mg": {"Vzz_1e21_V_per_m2": -1.36, "asymmetry": 0.99, "isotope": "25Mg", "quadrupole_coupling_size_MHz": 6.54, "highest_NQR_line_MHz": 1.73}, "Pt": {"Vzz_1e21_V_per_m2": -13.0, "asymmetry": 0.13, "Vzz_axis": "along c"}, "In": {"Vzz_1e21_V_per_m2": 14.4, "asymmetry": 0.0, "isotope": "115In", "quadrupole_coupling_size_MHz": 269, "highest_NQR_line_MHz": 44.8}}}, "structure": {"cell": {"a": 7.635, "c": 3.009}, "sites": [["Mg", "4g", 0.1435, 0.6435, 0], ["Pt", "4h", 0.3481, 0.8481, 0.5], ["In", "2b", 0, 0, 0.5]], "relaxed_in": "r²SCAN", "starting_structure": "a calculated one from the Open Quantum Materials Database"}, "ground_state": {"method": "r²SCAN", "program": "dft", "energy_above_hull_meV_per_atom": 73, "magnetic_order": "none"}, "notes_on_the_results": {"notes": ["By Löwdin's projections in the DFT code, Pt's d orbitals hold 9.36 electrons, and dxy + dx²−y² − (dxz + dyz)/2 − dz² is +0.07, with z along the axis of Vzz. These counts move charge from anions to cations, so they compare only between sites with like neighbours, and to about 0.03 electron. A positive imbalance makes Vzz more positive, but uneven p orbitals, which aren't counted, often outweigh it.", "The gradient at Pt is what is left of large parts that cancel.", "At Mg and In, a coarser mesh of k-points may change the gradient by up to a quarter, or by 0.04 × 10²¹ V/m² where it is small.", "Where the asymmetry is near 1, Vzz's sign and axis say little."]}, "run_times": {"this_property": ["r²SCAN single point with electric field gradients (10 atoms, 2,268 k-points): 92 s on 4 vCPUs (Intel Xeon).", "r²SCAN single point with electric field gradients on a coarser k-mesh as a check (10 atoms, 1,078 k-points): 44 s on 4 vCPUs (Intel Xeon).", "r²SCAN single point (10 atoms, 500 k-points): 41 s on 4 vCPUs (Intel Xeon).", "Together these used 12 vCPU-minutes."]}}